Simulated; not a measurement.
{"formula": "Mg4Au3As", "space_group": "R-3m", "property": "relaxed structure and formation energy", "method": {"name": "r²SCAN", "program": "dft", "known_error": "On alloys and other crystals with few anions or none in our tests, it missed measured formation enthalpies by 0.05 eV per atom and volumes by 1.5% on average. Its competing phases and elements may have used any of our builds. Put on one zero, their energies agreed within 0.13 meV per atom in nine of ten, but about one magnetic run in fifty ended in another state."}, "notes": ["A learned potential took the relaxation's first steps, and DFT finished it. No distortion of lower symmetry was looked for, except any that an order of spins or orbitals brings, so the crystal may be unstable against one.", "The values with spin–orbit coupling rest on a further run, with no atom moved. All the others leave it out.", "The hull is built from a list of measured and predicted phases of these elements, in the same method. Most of those were relaxed by a learned potential and then loosely by DFT, which in a few left the potential's cell as it was.", "In our tests the cohesive energies of 22 transition metals missed by 0.4 eV per atom on average, and a compound carries its elements' errors in proportion.", "The states at the Fermi level are averaged over about 0.1 eV.", "A label such as Mg1 counts that element's sites, in the structure's order.", "The formation energy is relative to hcp Mg, fcc Au and black As (not its usual form).", "Our list of phases has no other structure of this formula, so none was compared."], "values": {"formation_energy_eV_per_atom": -0.527, "energy_above_hull_meV_per_atom": 116, "cohesive_energy_eV_per_atom": 3.02, "band_gap_eV": 0.0, "states_at_fermi_level_per_eV_per_atom": 0.28, "unenhanced_sommerfeld_coefficient_mJ_per_K2_per_mol_of_atoms": 0.65, "density_g_per_cm3": 8.75, "volume_Å3_per_atom": 18.1, "magnetic_order": "none", "formation_energy_with_spin_orbit_eV_per_atom": -0.531, "band_gap_with_spin_orbit_eV": 0.0, "states_at_fermi_level_with_spin_orbit_per_eV_per_atom": 0.28, "dimensions_of_bonding": 3, "is_polar": false, "nearest_neighbours_Å": {"Mg–Au": 2.75, "Mg–As": 2.86}, "neighbours": {"Mg1": "3 As at 2.86 Å, 5 Au (1 at 2.87, 3 at 2.90 and 1 at 3.22 Å) and 3 Mg at 3.25 Å", "Mg2": "7 Au (1 at 2.75, 3 at 2.76 and 3 at 2.86 Å), 1 As at 2.89 Å and 3 Mg at 3.25 Å", "Au1": "8 Mg (6 at 2.86 and 2 at 2.87 Å) and 6 Au at 3.18 Å", "Au2": "8 Mg at 2.75 to 3.22 Å and 3 Au at 3.18 Å", "As": "8 Mg (6 at 2.86 and 2 at 2.89 Å) [AsMg₈ cube]"}, "lowest_mixture_of_other_formulas": [{"formula": "MgAu", "space_group": "Pm-3m", "share_of_atoms": 0.375, "formation_energy_eV_per_atom": -0.61, "structure_is_from": "the Materials Project"}, {"formula": "Mg3As2", "space_group": "Ia-3", "share_of_atoms": 0.312, "formation_energy_eV_per_atom": -0.794, "structure_is_from": "the Materials Project"}, {"formula": "Mg2Au3", "space_group": "I4/mmm", "share_of_atoms": 0.312, "formation_energy_eV_per_atom": -0.533, "structure_is_from": "Alexandria"}], "energy_above_that_mixture_meV_per_atom": 116}, "structure": {"cell": {"a": 4.624, "c": 23.463}, "sites": [["Mg", "6c", 0, 0, 0.1223], ["Mg", "6c", 0, 0, 0.3768], ["Au", "3a", 0, 0, 0], ["Au", "6c", 0, 0, 0.2595], ["As", "3b", 0, 0, 0.5]], "relaxed_in": "r²SCAN", "before_relaxation": {"source": "a calculated one from the Alexandria database", "space_group": "R-3m", "cell": {"a": 4.687, "c": 23.357}, "sites": [["Mg", "6c", 0, 0, 0.1229], ["Mg", "6c", 0, 0, 0.3753], ["Au", "3a", 0, 0, 0], ["Au", "6c", 0, 0, 0.2552], ["As", "3b", 0, 0, 0.5]]}}, "notes_on_the_results": {"notes": ["Through its 3 As, Mg1 shares edges with 3 Mg, and corners with 15 Mg (Mg–As–Mg 69 to 180°). Through its 1 As, Mg2 shares corners with 7 Mg (Mg–As–Mg 69 to 180°). That count leaves out Au.", "No lower state came from starting with parallel spins."]}, "run_times": {"relaxation_and_ground_state": ["The learned potential PET-MAD, first guess at the structure, which DFT may not use (8 atoms): 13 s on 4 vCPUs (AMD EPYC).", "r²SCAN single point, 5 runs (8 atoms): from 6 s (64 k-points, spin-polarised) to 14 s (784 k-points) on 4 vCPUs (AMD EPYC), summing to 47 s.", "r²SCAN relaxation (8 atoms, 256 k-points, 5 steps): 14 s on 4 vCPUs (AMD EPYC).", "r²SCAN relaxation (8 atoms, 784 k-points, 5 steps): 12 s on 16 vCPUs (AMD EPYC).", "r²SCAN single point with band energies (8 atoms, 338 k-points, bands at 154 k-points): 19 s on 4 vCPUs (AMD EPYC).", "r²SCAN single point with density of states (8 atoms, 196 k-points, 1,568-point k-mesh for the density of states): 13 s on 4 vCPUs (AMD EPYC).", "r²SCAN+SOC single point with density of states (8 atoms, 196 k-points, 1,568-point k-mesh for the density of states): 20 s on 16 vCPUs (AMD EPYC).", "Together these used 16 vCPU-minutes."]}}